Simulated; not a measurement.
{"material": "amorphous Ti₆₁Bi₃₉ oxide", "nominal_atomic_percent": {"Bi": 13.9, "O": 64.35, "Ti": 21.75}, "how_its_cells_were_made": "The learned potential PET-MAD-S 1.6 cooled 6 melts of about 101 atoms (starting temperature 3400 to 4200 K) at 76 to 93 K/ps, with its pressure corrected to DFT's, to 45% of their starting temperature, and then to 300 K in a few ps. VASP, in r²SCAN+rVV10 without spin, then relaxed each glass's atoms and volume at 0 K. Springs kept the hot anions from pairing. So fast a quench leaves more disorder than a real glass has, and the composition may really crystallise or unmix.", "cell": "Number 6 of 6. One cell's values scatter about the glass's.", "atoms_in_the_cell": {"Bi": 14, "O": 65, "Ti": 22}, "structure": {"method": "A learned potential's quench, last relaxed in r²SCAN+rVV10 by our DFT code.", "cubic_cell_side_angstrom": 11.077, "positions_angstrom": {"Bi": [[6.51, 4.26, 8.26], [7.88, 1.16, 10.77], [9.42, 7.05, 0.39], [8.1, 2.61, 4.06], [8.85, 6.52, 4.38], [0.83, 0.88, 10.3], [10.91, 2.59, 1.96], [5.39, 7.62, 6.06], [2.13, 5.55, 2.57], [3.07, 2.66, 7.82], [1.16, 7.83, 5.33], [0.42, 0.27, 5.46], [5.19, 4.99, 4.26], [4.78, 2.96, 0.21]], "O": [[9.41, 0.83, 2.98], [11.06, 9.51, 4.23], [4.56, 5.55, 7.06], [1.89, 7.02, 7.44], [7.97, 9.44, 4.14], [2.01, 9.67, 6.25], [9.85, 2.05, 5.65], [2.49, 4.67, 8.6], [3.44, 3.88, 3.28], [6.03, 4.92, 0.65], [2.23, 1.24, 3.67], [6.19, 0.71, 3.8], [2.95, 0.08, 11.07], [5.97, 9.7, 6.53], [7.74, 0.75, 8.57], [2.23, 2.79, 10.51], [7.62, 3.17, 9.87], [8.96, 3.44, 2.26], [3.24, 7.65, 1.22], [10.73, 10.82, 7.4], [8.81, 5.24, 8.48], [6.92, 6.29, 5.04], [9.37, 4.43, 4.8], [4.91, 2.95, 8.85], [7.27, 10.59, 1.51], [0.15, 5.06, 6.86], [7.82, 0.19, 6.16], [3.36, 5.04, 0.57], [1.39, 9.3, 9.09], [4.45, 10.24, 1.95], [6.73, 7.29, 7.83], [3.86, 8.91, 10.05], [3.86, 2.94, 5.83], [10.29, 2.34, 11.0], [5.88, 7.84, 0.48], [9.27, 7.13, 6.39], [1.28, 2.48, 6.05], [8.11, 6.36, 2.0], [7.41, 2.97, 6.77], [3.02, 7.59, 4.34], [1.04, 4.15, 4.22], [9.7, 9.07, 1.85], [6.76, 4.21, 3.19], [4.84, 6.39, 9.73], [2.28, 9.63, 2.8], [5.26, 9.13, 4.11], [6.66, 2.2, 1.38], [1.88, 6.61, 9.99], [8.98, 4.91, 0.12], [4.11, 1.6, 1.89], [7.91, 7.44, 10.03], [10.47, 7.45, 8.8], [4.84, 6.53, 2.72], [0.13, 4.74, 9.66], [10.13, 10.46, 10.1], [0.46, 7.24, 2.95], [0.85, 8.81, 0.61], [3.61, 11.03, 8.35], [8.7, 9.15, 8.05], [4.07, 8.11, 7.76], [5.61, 0.76, 10.78], [6.16, 9.72, 9.27], [0.95, 0.62, 1.33], [0.8, 4.56, 1.17], [9.8, 2.57, 8.33]], "Ti": [[9.46, 3.89, 9.61], [4.85, 6.39, 0.82], [6.08, 7.89, 9.74], [7.69, 4.66, 1.5], [8.65, 1.74, 7.15], [10.96, 3.77, 5.65], [3.55, 6.26, 8.31], [3.93, 8.56, 2.95], [5.75, 0.59, 2.0], [0.44, 8.93, 2.46], [1.82, 4.53, 10.63], [4.38, 10.67, 10.01], [2.76, 0.26, 1.99], [8.6, 7.09, 8.02], [10.51, 9.54, 8.68], [0.58, 6.05, 8.36], [2.24, 8.22, 10.78], [6.61, 10.35, 4.87], [2.79, 9.41, 7.9], [8.65, 10.3, 2.65], [2.54, 2.82, 4.55], [7.29, 10.23, 7.79]]}}, "density": {"method": "The volume that VASP's r²SCAN+rVV10 gave after the learned potential's quench.", "known_error": "It was 4% from the measured density (root mean square) in 45 oxide glasses and dense films.", "g_per_cm3": 6.13}, "thermal_conductivity": {"method": "Calculated by the harmonic theory of Allen and Feldman, in r²SCAN+rVV10 without spin, by our plane-wave PAW DFT code. That relaxed the cell's atoms again at its volume, to 0.003 eV/Å, and found its force constants by perturbation theory, at 500 eV and Γ. They were interpolated to 4×4×4 wavevectors, with the long-ranged forces of the Born charges. A mode's diffusivity sums its couplings to the others by the heat flux, and we gave that sum's delta function a Gaussian's standard deviation of 1 meV, which is four spacings of the lower half of the modes. The modes have Bose–Einstein statistics, and the structure is frozen at every temperature. Anharmonicity, the long free paths of sound waves, any electrons' heat and a film's interfaces are left out.", "known_error": "It usually reads low, and it failed its check on films. For about 55 bulk oxide glasses at room temperature, it gave a median 0.8 of the measured value, and 0.65 to 1.1 for eight in ten. About a quarter of those were measured as diffusivities, which we multiplied by our own heat capacities. For 19 oxide and nitride films the median was 0.8 too, but that range was 0.5 to 1.6, and it predicted the changes between one laboratory's films no better than assuming none. In–Zn and In–Ga–Zn oxides read 0.45 to 0.75, and no oxide of Hf or Zr could be checked. Other temperatures are nearly unchecked, and the cold values can be much lower still, as Si₃N₄'s was at 100 K.", "cautions": ["Some of these results are doubtful; see the notes after them."], "at_300_k_w_per_m_k": 0.818, "along_x_y_and_z_at_300_k_w_per_m_k": [0.852, 0.792, 0.809], "by_temperature_w_per_m_k": {"100 K": 0.381, "150 K": 0.547, "200 K": 0.669, "250 K": 0.756, "300 K": 0.818, "400 K": 0.895, "500 K": 0.938, "600 K": 0.964}, "notes_on_the_results": {"cautions": ["In this cell, some interpolated modes away from Γ are imaginary, and are left out."]}}, "dielectric_response": {"method": "Perturbation theory in r²SCAN+rVV10 by our DFT code, on a shifted 2×2×2 mesh, with the ions' part from the harmonic modes at Γ. One soft mode can dominate that part in a cell.", "known_error": "These weren't themselves checked against measurements. In 356 oxide cells both constants were a median 2% above those of a method in VASP, whose static constant erred by about 25% against measured oxides. That one was 1.6 to 1.8 times too high for five of nine films with much La or Zr, and only 0.4 to 0.6 of the four highest measured constants, those of Nb₂O₅, SrTa₂O₆, LaLuO₃ and a bismuth borate.", "electronic_dielectric_constant": 5.51, "static_dielectric_constant": 37.7, "mean_born_charges_e": {"Bi": 4.53, "O": -2.71, "Ti": 5.13}}, "run_times": ["r²SCAN+rVV10 relaxation, perturbation theory with a field and Allen–Feldman sums in our DFT code (101 atoms): 699 s on 16 vCPUs (AMD EPYC)."]}